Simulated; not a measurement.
{"formula": "Mg3Ag5", "space_group": "Cmmm", "property": "relaxed structure and formation energy", "method": {"name": "r²SCAN", "program": "dft", "known_error": "On alloys and other crystals with few anions or none in our tests, it missed measured formation enthalpies by 0.05 eV per atom and volumes by 1.5% on average. Its competing phases and elements may have used any of our builds. Put on one zero, their energies agreed within 0.13 meV per atom in nine of ten, but about one magnetic run in fifty ended in another state."}, "notes": ["A learned potential took the relaxation's first steps, and DFT finished it. No distortion of lower symmetry was looked for, except any that an order of spins or orbitals brings, so the crystal may be unstable against one.", "The hull is built from a list of measured and predicted phases of these elements, in the same method. Most of those were relaxed by a learned potential and then loosely by DFT, which in a few left the potential's cell as it was.", "In our tests the cohesive energies of 22 transition metals missed by 0.4 eV per atom on average, and a compound carries its elements' errors in proportion.", "The states at the Fermi level are averaged over about 0.1 eV.", "A label such as Mg1 counts that element's sites, in the structure's order.", "The formation energy is relative to hcp Mg and fcc Ag."], "caution": "Some of these results are doubtful; see the notes after them.", "values": {"formation_energy_eV_per_atom": -0.152, "energy_above_hull_meV_per_atom": 18, "cohesive_energy_eV_per_atom": 2.59, "band_gap_eV": 0.0, "states_at_fermi_level_per_eV_per_atom": 0.29, "unenhanced_sommerfeld_coefficient_mJ_per_K2_per_mol_of_atoms": 0.69, "density_g_per_cm3": 7.16, "volume_Å3_per_atom": 17.75, "magnetic_order": "none", "dimensions_of_bonding": 3, "is_polar": false, "nearest_neighbours_Å": {"Mg–Ag": 2.78, "Ag–Ag": 2.85}, "neighbours": {"Mg1": "8 Ag (4 at 2.78 and 4 at 2.85 Å) and 4 Mg at 3.25 Å", "Mg2": "10 Ag at 2.83 to 3.02 Å and 2 Mg at 3.25 Å", "Ag1": "8 Ag (4 at 2.85 and 4 at 2.96 Å) and 4 Mg at 3.02 Å [cuboctahedron]", "Ag2": "6 Mg (2 at 2.85 and 4 at 2.87 Å) and 6 Ag (2 at 2.85 and 4 at 3.14 Å) [cuboctahedron]", "Ag3": "6 Mg (2 at 2.78, 2 at 2.83 and 2 at 2.90 Å) and 6 Ag (2 at 2.96 and 4 at 3.14 Å)"}, "lowest_mixture_of_other_formulas": [{"formula": "MgAg", "space_group": "Pm-3m", "share_of_atoms": 0.5, "formation_energy_eV_per_atom": -0.211, "structure_is_from": "the Materials Project"}, {"formula": "MgAg3", "space_group": "Cmcm", "share_of_atoms": 0.5, "formation_energy_eV_per_atom": -0.13, "structure_is_by_analogy": true}], "energy_above_that_mixture_meV_per_atom": 18}, "structure": {"cell": {"a": 7.235, "b": 8.831, "c": 4.444}, "sites": [["Mg", "2a", 0, 0, 0], ["Mg", "4j", 0, 0.2684, 0.5], ["Ag", "2b", 0.5, 0, 0], ["Ag", "4e", 0.25, 0.25, 0], ["Ag", "4h", 0.2302, 0, 0.5]], "relaxed_in": "r²SCAN", "before_relaxation": {"source": "a calculated one, made by putting other elements into a structure from the Materials Project or the Crystallography Open Database and relaxing it with the learned potential PET-OMat", "space_group": "Cmmm", "cell": {"a": 7.063, "b": 9.098, "c": 4.551}, "sites": [["Mg", "2a", 0, 0, 0], ["Mg", "4j", 0, 0.2689, 0.5], ["Ag", "2b", 0.5, 0, 0], ["Ag", "4e", 0.25, 0.25, 0], ["Ag", "4h", 0.2276, 0, 0.5]]}}, "notes_on_the_results": {"notes": ["Another structure of this formula, one from OQMD in space group P4/mmm, lies 5 meV per atom below the crystal. That structure has a formation energy of −0.158 eV per atom and 17.7 Å³ per atom, and is listed with 8 atoms in its primitive cell. On its own mesh of k-points, that structure's gap is zero in r²SCAN.", "No lower state came from starting with parallel spins."]}, "run_times": {"relaxation_and_ground_state": ["The learned potential PET-MAD, first guess at the structure, which DFT may not use (8 atoms): 9 s on 4 vCPUs (Intel Xeon).", "r²SCAN single point, 5 runs (8 atoms): from 9 s (75 k-points, spin-polarised) to 18 s (588 k-points) on 4 vCPUs (AMD EPYC), summing to 63 s.", "r²SCAN relaxation, 2 runs (8 atoms): 7 s (250 k-points, 5 steps) and 11 s (588 k-points, 4 steps) on 16 vCPUs (AMD EPYC).", "r²SCAN single point with band energies (8 atoms, 336 k-points, bands at 272 k-points): 11 s on 16 vCPUs (AMD EPYC).", "Together these used 13 vCPU-minutes."]}}